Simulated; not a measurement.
{"formula": "MgRhCu", "space_group": "Imma", "property": "optical response and colour of a metal", "method": {"name": "r²SCAN", "program": "dft", "known_error": "In our tests on 21 metals, its reflectance near 633 nm missed the measured one by 4 percentage points in the median, but by 19 to 28 in copper, TiN and AuAl₂, and in an earlier test by 38 in VN."}, "notes": ["The spectrum is that of independent particles, without local fields or spin–orbit coupling. The free electrons' damping isn't calculated, but taken as 0.1 eV. The transitions between bands are smeared by 0.1 eV, and their lifetimes, which would smooth peaks and dips, are left out.", "A reflectance is a flat surface's at normal incidence, and the colour is that of its mirror reflection in daylight. They and ε are means over polarisations. The film is free-standing and has that mean ε, and the sunlight is AM1.5G. The sphere is far smaller than the wavelength, and a value for a range is a mean over photon energy.", "r²SCAN puts the filled d bands of Cu too high, so any transitions from them begin too low, in a true metal by some tenths of an eV.", "The lowest plasmon is taken as the first energy at which ε₁ rises through zero with an ε₂ under 2, or under 5 if that zero is sharp. The strongest peak of energy loss can lie far higher. Over 8 eV ε₁ often grazes zero, so the plasmon can be many eV wide, and another zero could have counted. Its energy hasn't been tested against measurement."], "structure": {"cell": {"a": 4.815, "b": 5.297, "c": 6.985}, "sites": [["Mg", "4e", 0, 0.25, 0.6273], ["Rh", "4a", 0, 0, 0], ["Cu", "4c", 0.25, 0.25, 0.25]], "relaxed_in": "r²SCAN", "starting_structure": "a guess, made by putting other elements into a known structure and scaling its cell"}, "values": {"unscreened_plasma_energy_of_free_electrons_eV": 4.98, "least_unscreened_plasma_energy_over_polarisations_eV": 4.15, "polarisation_of_plasmon_and_onset": "along b", "lowest_plasmon_eV": 11.5, "interband_onset_eV": null, "reflectance_percent": {"450 nm": 58, "550 nm": 59, "633 nm": 62, "650 nm": 63}, "permittivity_at_633_nm": {"ε1": -7.5, "ε2": 18}, "interband_ε2": {"0.5 eV": 68, "0.75 eV": 48, "1 eV": 36, "1.25 eV": 24, "1.5 eV": 24, "2 eV": 17, "3 eV": 11, "5 eV": 5.2}, "plasmonic_quality_−ε1/ε2_at_633_nm": 0.43, "colour_CIELAB": {"L*": 82, "a*": 1, "b*": 2, "C*": 2}, "sunlight_absorbed_by_an_opaque_piece_percent": 33, "daylight_through_a_10_nm_film_percent": 26, "width_of_hyperbolic_range_eV": 0.0, "absorption_of_a_small_sphere_in_water_um2_per_um3": {"400 to 700 nm": 18, "700 to 1350 nm": 4.6}, "mean_interband_ε2_from_800_to_2500_nm": 38}, "ground_state": {"method": "r²SCAN", "program": "dft", "energy_above_hull_meV_per_atom": 86, "magnetic_order": "none"}, "notes_on_the_results": {"notes": ["The free electrons' plasma energy is 4.98 eV (4.2 along a, 5.8 along b and 4.8 along c). The plasmon is given for light polarised along b, where the crystal conducts best. With the transitions between bands, the lowest plasmon lies at 11.50 eV, where that polarisation's ε₁ rises through zero and ε₂, with the free electrons' part, is 1.6.", "For light polarised along b, the ε₂ of the transitions between bands is already over 1 at 0.3 eV, the lowest energy that is looked at, so no onset is given. A clear window, in which it stays under 1 just above the plasmon, is looked for only where the plasmon lies under 5 eV.", "At 633 nm, by axis, ε is −4.8 + 24i along a, −5.0 + 13i along b and −13 + 16i along c. Depending on the polarisation, it reflects 60% along a, 56% along b and 69% along c, a contrast of 13 points.", "The absorption of a small sphere of it in water has no strong, clear peak between 0.5 and 5 eV, but rises to 98 μm² per μm³ by 5 eV. The sphere's plasmon needs ε₁ near −3.5 and a small ε₂.", "From 7.55 eV to 8 eV, the highest that is looked at, ε₁ is negative for one polarisation and positive for another, and that is the widest of several such stretches. But to count as hyperbolic it has to be larger in size than ε₂ in both, and no such range is 0.05 eV wide. Within that stretch it comes nearest at 7.76 eV, where ε is 0.13 + 2.4i along a, −1.0 + 2.8i along b and −0.03 + 2.6i along c."]}, "run_times": {"this_property": ["r²SCAN single point with independent-particle optics (6 atoms, 9×9×9 k-mesh, 86 bands, k·p interpolation between the k-points): 99 s on 4 vCPUs (AMD EPYC)."]}}